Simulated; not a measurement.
{"formula": "Nb2NiIr5", "space_group": "Amm2", "property": "plasma frequency and Fermi velocity", "method": {"name": "r²SCAN", "program": "The DFT code and BoltzTraP2 26.3.1", "known_error": "In our tests on 28 metals, its plasma frequencies missed the measured ones by 13% in the median and were mostly too high, most of all in the magnets Fe and FeSn, at 1.7 and 2.6 times the measured."}, "notes": ["BoltzTraP2 interpolated the bands from 754 irreducible k-points. The sums over the Fermi surface are at 300 K, without spin–orbit coupling. The plasma frequency is Drude's, unscreened. All electrons are taken to have one mean free path λ, which isn't calculated. Correlations that make electrons heavier are left out."], "values": {"plasma_frequency_eV": 3.71, "rms_fermi_velocity_1e5_m_per_s": 3.81, "resistivity_times_mean_free_path_1e-16_ohm_m2": 15.8, "lowest_plasma_frequency_eV": 3.27, "highest_plasma_frequency_eV": 4.11, "resistivity_times_mean_free_path_along_best_axis_1e-16_ohm_m2": 13.2, "resistivity_times_mean_free_path_along_worst_axis_1e-16_ohm_m2": 19.2}, "structure": {"cell": {"a": 4.409, "b": 5.527, "c": 9.497}, "sites": [["Nb", "2a", 0, 0, 0], ["Nb", "2b", 0.5, 0, 0.3322], ["Ni", "2a", 0, 0, 0.5001], ["Ir", "2b", 0.5, 0, 0.8274], ["Ir", "4d", 0, 0.2452, 0.7469], ["Ir", "4e", 0.5, 0.2406, 0.5797]], "relaxed_in": "r²SCAN", "starting_structure": "a calculated one from the Open Quantum Materials Database"}, "ground_state": {"method": "r²SCAN", "program": "dft", "energy_above_hull_meV_per_atom": 25, "magnetic_order": "none"}, "notes_on_the_results": {"notes": ["The plasma frequency is 4.11 eV along b, 3.69 along c and 3.27 along a, with a root mean square of 3.71. On their own k-mesh, these sums have 0.53 states per eV and atom at the Fermi level.", "The resistivity times λ is 13.2 × 10⁻¹⁶ Ω m² along b, 16.3 along c and 19.2 along a, with a harmonic mean of 15.8."]}, "run_times": {"this_property": ["r²SCAN single point with band energies (8 atoms, 360 k-points, bands at 120 k-points): 28 s on 4 vCPUs (AMD EPYC).", "r²SCAN single point with band energies, 4 runs (8 atoms, 360 k-points): from 17 s (bands at 301 k-points) to 30 s (bands at 754 k-points) on 16 vCPUs (AMD EPYC), summing to 87 s.", "BoltzTraP2, band interpolation and Boltzmann transport, 3 runs (8 atoms, 8 bands): from 6 s (120 irreducible k-points) to 7 s (301 irreducible k-points) on 4 vCPUs (AMD EPYC), summing to 19 s.", "Together these used 26 vCPU-minutes."]}}